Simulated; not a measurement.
{"formula": "KCrO3Cl", "space_group": "P2_1/c", "property": "Seebeck coefficient against doping and temperature", "of": {"carriers": "holes"}, "method": {"name": "Boltzmann equation at a constant relaxation time, on r²SCAN's bands with spin–orbit coupling", "program": "The DFT code and BoltzTraP2 26.3.1", "known_error": "In our only tests with gaps over 1 eV in r²SCAN, on three oxides and TiCoSb, whose gaps reach 2.2 eV, it fell short of all 14 measured coefficients, typically by a third. Our checks add no k-points between the lines that a note describes, so a value can occasionally be off by several times what they show, above all where many bands cross near an edge, as in a supercell."}, "notes": ["Each mass is that of one parabolic band with as many holes and the same conductivity or Seebeck coefficient.", "While one sign of carrier conducts, the coefficient depends on how the relaxation time changes with energy, and not on its length. The second set of values has scattering in proportion to the density of states, which in doped crystals missed measurements by more, nearly always falling short, and sometimes had the wrong sign.", "Doping only moves the Fermi level in the static crystal's bands, which is crude at 10²¹ per cm³. Phonon drag and polarons are left out, and whether the crystal can be so doped or so heated isn't calculated.", "The remaining notes are on the crystal's structure and ground state.", "In a chromate or an alkali metal's vanadate, the gap in r²SCAN can be too wide, as four were by 15 to 23% in our tests."], "caution": "Some of these results are doubtful; see the notes after them.", "values": {"net_doping_per_cm3": [1e+18, 1e+19, 1e+20, 1e+21], "seebeck_coefficient_microvolt_per_K": {"300 K": [784, 586, 387, 183], "600 K": [804, 606, 407, 203], "900 K": [826, 627, 429, 228]}, "seebeck_coefficient_with_scattering_by_density_of_states_microvolt_per_K": {"300 K": [795, 597, 398, 195], "600 K": [810, 612, 413, 208], "900 K": [826, 627, 428, 226]}, "seebeck_coefficient_by_axis_microvolt_per_K": {"best conducting": {"300 K": [789, 591, 392, 187], "600 K": [801, 602, 403, 198], "900 K": [813, 615, 416, 213]}, "second": {"300 K": [741, 543, 344, 138], "600 K": [795, 597, 398, 200], "900 K": [852, 654, 456, 262]}, "third": {"300 K": [865, 666, 468, 268], "600 K": [939, 741, 542, 342], "900 K": [967, 769, 570, 370]}}, "conductivity_over_relaxation_time_1e18_per_ohm_m_s": {"300 K": [0.0029, 0.029, 0.29, 2.8], "600 K": [0.0021, 0.021, 0.2, 1.9], "900 K": [0.0015, 0.015, 0.15, 1.4]}, "conductivity_over_relaxation_time_by_axis_1e18_per_ohm_m_s": {"best conducting": {"300 K": [0.0076, 0.076, 0.76, 7.4], "600 K": [0.0054, 0.054, 0.54, 5.0], "900 K": [0.0037, 0.037, 0.37, 3.4]}, "second": {"300 K": [0.0011, 0.011, 0.11, 0.91], "600 K": [0.00061, 0.0061, 0.061, 0.54], "900 K": [0.00045, 0.0045, 0.045, 0.42]}, "third": {"300 K": [0.0001, 0.001, 0.011, 0.11], "600 K": [0.00018, 0.0018, 0.018, 0.19], "900 K": [0.00024, 0.0024, 0.024, 0.25]}}, "fermi_level_below_the_valence_band_top_eV": {"300 K": [-0.19, -0.13, -0.07, -0.01], "600 K": [-0.42, -0.3, -0.18, -0.05], "900 K": [-0.66, -0.48, -0.3, -0.12]}, "conductivity_mass_in_electron_masses": {"300 K": [9.6, 9.6, 9.6, 10], "600 K": [14, 14, 14, 15], "900 K": [19, 19, 19, 21]}, "seebeck_mass_in_electron_masses": {"300 K": [9.5, 9.5, 9.4, 8.3], "600 K": [5.6, 5.5, 5.5, 4.9], "900 K": [4.4, 4.4, 4.3, 4.0]}, "highest_power_factor_over_relaxation_time_1e10_W_per_m_K2_s": {"300 K": 9.4, "600 K": 7.9, "900 K": 7.0}, "doping_at_that_power_factor_per_cm3": {"300 K": 9e+20, "600 K": 1e+21, "900 K": 1e+21}, "seebeck_coefficient_at_that_power_factor_microvolt_per_K": {"300 K": 194, "600 K": 203, "900 K": 228}, "gap_of_these_bands_eV": 3.1}, "structure": {"cell": {"a": 8.099, "b": 7.273, "c": 7.732, "beta": 93.12}, "sites": [["K", "4e", 0.1737, 0.1433, 0.141], ["Cr", "4e", 0.2214, 0.623, 0.1368], ["Cl", "4e", 0.4485, 0.7193, 0.6533], ["O", "4e", 0.0709, 0.7336, 0.619], ["O", "4e", 0.2089, 0.5026, 0.3087], ["O", "4e", 0.2213, 0.0105, 0.4726]], "relaxed_in": "r²SCAN", "starting_structure": "a measured one from the Crystallography Open Database"}, "ground_state": {"method": "r²SCAN", "program": "dft", "energy_above_hull_meV_per_atom": 9, "magnetic_order": "none"}, "notes_on_the_results": {"notes": ["The holes are so heavy that they may hop rather than move in bands, which the calculation assumes.", "The bands have a gap of 3.10 eV, against a gap of 3.10 eV without spin–orbit coupling.", "Within 0.3 eV of their top, the valence bands have maxima at the zone-boundary point k = (0.5, 0.5, 0) (one valley, shared by 2 bands), at the zone-boundary point k = (0, 0.5, 0.5) (one valley, 0.19 eV lower), at the zone-boundary point k = (0, 0, 0.5) (one valley, 0.25 eV lower) and at the zone-boundary point k = (0, 0, 0.5) (one valley, 0.27 eV lower). Here k is in the reciprocal axes of the conventional cell. Valleys with a barrier of under 15 meV between them count as one. Where two bands cross, the interpolation can make the crossing look like a valley.", "The sums count the calculated bands' states within 1.2 eV of the band edges, with BoltzTraP2's limit on the Fermi function's argument (fd._FD_XMAX) set to 60. For the second set, our script finds the mean squared velocity at each energy in bins of 0.005 meV, on up to eight randomly shifted k-meshes.", "BoltzTraP2 interpolated the bands from 124 k-points that symmetry leaves distinct, and misses further points near the edges by about 2 meV. The crystal's lattice planes lie up to 8.1 Å apart, so each k-point near a band edge was put on a line of 12 across the zone, at right angles to those planes. As a check, the sums were repeated with lines of half as many, and with a Fourier series that is smoother from one line to the next, each time with other random shifts. That changes the given tables of Seebeck coefficients and conductivities by 4% or less, with a coefficient's size taken as at least 86 μV/K and at most 500.", "The values without an axis are for grains of all orientations side by side. In so low a symmetry the axes are the conductivity's principal ones, which are found anew at each doping and temperature. It can conduct under 5% as well along the third as it does at best, so the coefficient there is of little use.", "The highest power factor is sought among the dopings of 10¹⁷ to 10²¹ per cm³ that give the coefficient the carriers' own sign, and leave the Fermi level within 0.5 eV of the gap. At 600 and 900 K it is still rising at one of those limits."]}, "run_times": {"this_property": ["r²SCAN+SOC single point with band energies, 2 runs (24 atoms, 24 k-points): 33 s (bands at 36 k-points) and 35 s (bands at 32 k-points) on 16 vCPUs (AMD EPYC).", "r²SCAN+SOC single point with band energies (24 atoms, 24 k-points, bands at 98 k-points): 3.5 min on 16 vCPUs (Intel Xeon).", "BoltzTraP2, band interpolation and Boltzmann transport, 3 runs (24 atoms, 28 bands): from 20 s (64 irreducible k-points) to 22 s (124 irreducible k-points) on 4 vCPUs (AMD EPYC), summing to 63 s.", "BoltzTraP2, band interpolation and search for valleys (24 atoms, 28 bands, 32 irreducible k-points): 2 s on 4 vCPUs (AMD EPYC).", "Together these used 78 vCPU-minutes."]}}